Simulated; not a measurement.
{"formula": "UO2(O2)·4H2O", "space_group": "C2/c", "property": "electric field gradients and quadrupole couplings", "method": {"name": "r²SCAN+rVV10", "program": "dft", "known_error": "In our tests on 74 crystals, 83 quadrupole couplings of various elements lay typically 10% from the measured ones, and within 25% four times in five, though small ones can be far off."}, "notes": ["The gradients are for atoms at rest. Vzz is the tensor's principal value of largest size. A coupling is the size of eQVzz/h, for the isotope's tabulated quadrupole moment Q (Stone, IAEA, INDC(NDS)-0833, 2021). A site's number counts its element's sites in the structure's order. The gradients are calculated with harder PAW data than usual, which can change the gradients at elements other than U by about a tenth.", "Spin–orbit coupling is left out, which can move the gradients at and beside U. In our tests it moved some heavy elements' by next to nothing, and Bi's in Bi₂Se₃ by over half.", "Our tests had no ²H. Where water or a CH₃, NH₃ or NH₄ group turns, a measured coupling is an average, and can be far smaller.", "The remaining notes are on the crystal's structure and ground state.", "Where empty 5f levels set the gap, that in r²SCAN+rVV10 can be far narrower than a hybrid functional's, and we haven't tested it against measurement.", "With spin–orbit coupling a gap in r²SCAN+rVV10 is usually too narrow, so it needn't be nearer the real one than the gap without."], "caution": "Some of these results are doubtful; see the notes after them.", "structure": {"cell": {"a": 13.683, "b": 6.575, "c": 8.521, "beta": 123.86}, "sites": [["U", "4a", 0, 0, 0], ["O", "8f", 0.0167, 0.2564, 0.086], ["O", "8f", 0.0634, 0.1187, 0.8063], ["O", "8f", 0.1589, 0.4884, 0.955], ["O", "8f", 0.2084, 0.0621, 0.674], ["H", "8f", 0.0971, 0.4161, 0.4305], ["H", "8f", 0.1187, 0.3597, 0.8945], ["H", "8f", 0.2594, -0.0452, 0.1261], ["H", "8f", 0.2408, 0.4566, 0.1871]], "relaxed_in": "r²SCAN+rVV10", "starting_structure": "a measured one from the Crystallography Open Database"}, "values": {"sites": {"U": {"Vzz_1e21_V_per_m2": 96.0, "asymmetry": 0.04, "Vzz_axis": "towards a neighbouring O"}, "O1": {"Vzz_1e21_V_per_m2": 1.2, "asymmetry": 0.28, "isotope": "17O", "quadrupole_coupling_size_MHz": 0.743, "highest_NQR_line_MHz": 0.22}, "O2": {"Vzz_1e21_V_per_m2": 27.0, "asymmetry": 0.25, "isotope": "17O", "quadrupole_coupling_size_MHz": 16.7, "highest_NQR_line_MHz": 4.96}, "O3": {"Vzz_1e21_V_per_m2": -12.3, "asymmetry": 0.83, "isotope": "17O", "quadrupole_coupling_size_MHz": 7.61, "highest_NQR_line_MHz": 2.07}, "O4": {"Vzz_1e21_V_per_m2": -12.4, "asymmetry": 0.64, "isotope": "17O", "quadrupole_coupling_size_MHz": 7.69, "highest_NQR_line_MHz": 2.16}, "H1": {"Vzz_1e21_V_per_m2": 3.46, "asymmetry": 0.12, "isotope": "2H", "quadrupole_coupling_size_MHz": 0.239, "highest_NQR_line_MHz": 0.186}, "H2": {"Vzz_1e21_V_per_m2": 3.16, "asymmetry": 0.13, "isotope": "2H", "quadrupole_coupling_size_MHz": 0.219, "highest_NQR_line_MHz": 0.171}, "H3": {"Vzz_1e21_V_per_m2": 2.86, "asymmetry": 0.14, "isotope": "2H", "quadrupole_coupling_size_MHz": 0.197, "highest_NQR_line_MHz": 0.155}, "H4": {"Vzz_1e21_V_per_m2": 2.84, "asymmetry": 0.15, "isotope": "2H", "quadrupole_coupling_size_MHz": 0.196, "highest_NQR_line_MHz": 0.154}}}, "ground_state": {"method": "r²SCAN+rVV10", "program": "dft", "energy_above_hull_meV_per_atom": 18, "magnetic_order": "none"}, "notes_on_the_results": {"notes": ["Among the atoms of U, Vzz lies along 2 different directions.", "Where the asymmetry is near 1, Vzz's sign and axis say little."]}, "run_times": {"this_property": ["r²SCAN+rVV10 single point with electric field gradients (34 atoms, 135 k-points, 800 eV cutoff): 55 s on 16 vCPUs (AMD EPYC)."]}}